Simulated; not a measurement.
{"series": "Pb through openings in monolayer 1T-PtS₂", "what_changes": "the opening", "about": "These values are gathered from the members' own records, and the series may have further members that aren't given here. A pair of members is compared in the methods that have both. The methods disagree on it if two put it in opposite orders, each by more than any stated margin, and it's otherwise too close to tell if one is within that margin. Signs are counted likewise. A percentage is null where the mean size is within the margin. Agreement between methods doesn't show that they're right.", "quantities": [{"quantity": "the barrier for one neutral atom to pass through, from where it lands on the upper face (0 where it falls into the opening; a low one can hide a deep trap, as it leaves out the energy to get away), in eV", "methods_and_checks": ["Plane-wave PAW DFT in our DFT code, on a neutral, free-standing sheet. r²SCAN+rVV10 (in TaS₂ and NbS₂, rev-vdW-DF2) relaxed the minima and paths, which the learned potential PET-MAD-S 1.6 proposed, and the other functionals are single points at its structures. The barriers are unchecked, as we found no measured one for a metal's passage through a known opening. Against related measurements, mostly on supported sheets or bulk crystals, r²SCAN+rVV10 missed two of our marks. Taking a top under the free atom's energy plus 0.3 eV as passable, it gave 4 of 5 reported outcomes (3 of them inferred with DFT's help), but not the only one that was blocked, Au at bilayer silica. For K on graphene it gave a binding 46% (0.46 eV) stronger, and a height just over 7% lower, than those on graphite, against marks of 25% and 7%. It met our marks on 6 bond lengths in graphene's holes (1.2% off on average; 4 are EXAFS fits of N-doped carbon powders) and on adatoms' sites and magnetism (5 of 6 right, but not Co's site). The search can miss a lower path or minimum. A second one, with other random starts and twice the effort, moved 5 of 58 random cases' barriers by over 0.1 eV: one down by 0.4 eV (53%), and four up by 8 to 14%. Another learned potential led DFT to a barrier over 0.1 eV lower in 2 of 27 (by 4 to 5%), and to such a deeper minimum in 1 of 28 (by 7% of its binding). Cells about twice as large moved 10 barriers by 0.05 eV on average (1.5% of their mean, but 45% of the smallest), and their binding energies by up to 7%, though the cases that depend most on the k-mesh weren't among them. In 4 cases VASP, on the same structures, differed by up to 0.02 eV in the barrier (at most 8%) and up to 0.13 eV in the binding energy (29% of that one)."], "members": [{"member": "no defect", "note": "The finer k-mesh moved r²SCAN+rVV10's binding energy from 2.07 to 1.62 eV, so it probably depends on the cell's size too. On that mesh the guest leaves a band partly filled, which at this coverage costs an energy that a lone atom wouldn't pay.", "r²SCAN+rVV10": 3.63, "HSE06+rVV10": 3.65, "rev-vdW-DF2": 3.44, "RPBE": 3.53}, {"member": "one S vacancy in the upper face", "note": "In r²SCAN+rVV10 the cell's moment is 2 μB at the upper landing and 0 at the top, so the barrier assumes that the spin changes freely on the way. The finer k-mesh moved r²SCAN+rVV10's barrier from 2.63 to 2.91 eV, so it probably depends on the cell's size too.", "r²SCAN+rVV10": 2.91, "HSE06+rVV10": 3.03, "rev-vdW-DF2": 2.63, "RPBE": 2.57}, {"member": "two S vacancies, one in each face and as close as they can be", "note": "In r²SCAN+rVV10 the opening holds the atom 2.4 eV more tightly than the perfect sheet does, so getting away costs more than passing. ", "r²SCAN+rVV10": 2.01, "HSE06+rVV10": 1.82, "rev-vdW-DF2": 2.14, "RPBE": 2.28}], "agreement": {"margin": 0.1, "all methods": {"on_each_member's_sign": {"agree": 3, "disagree": 0}, "on_each_pair's_order": {"agree": 3, "disagree": 0}}, "HSE06+rVV10 against r²SCAN+rVV10": {"on_each_member's_sign": {"agree": 3, "disagree": 0}, "on_each_pair's_order": {"agree": 3, "disagree": 0}, "mean_difference": -0.0167, "mean_absolute_difference_as_percent_of_the_mean_size": 3.9, "mean_absolute_difference_in_changes_between_members_as_percent_of_their_mean_size": 19.1}, "rev-vdW-DF2 against r²SCAN+rVV10": {"on_each_member's_sign": {"agree": 3, "disagree": 0}, "on_each_pair's_order": {"agree": 3, "disagree": 0}, "mean_difference": -0.113, "mean_absolute_difference_as_percent_of_the_mean_size": 7.0, "mean_absolute_difference_in_changes_between_members_as_percent_of_their_mean_size": 25.3}, "RPBE against r²SCAN+rVV10": {"on_each_member's_sign": {"agree": 3, "disagree": 0}, "on_each_pair's_order": {"agree": 3, "disagree": 0}, "mean_difference": -0.0567, "mean_absolute_difference_as_percent_of_the_mean_size": 8.3, "mean_absolute_difference_in_changes_between_members_as_percent_of_their_mean_size": 37.7}}}, {"quantity": "the atom's binding energy in the deepest minimum that was found at the opening with the sheet's atoms in their places, from the free atom (positive where it binds), in eV", "methods_and_checks": ["Plane-wave PAW DFT in our DFT code, on a neutral, free-standing sheet. r²SCAN+rVV10 (in TaS₂ and NbS₂, rev-vdW-DF2) relaxed the minima and paths, which the learned potential PET-MAD-S 1.6 proposed, and the other functionals are single points at its structures. The barriers are unchecked, as we found no measured one for a metal's passage through a known opening. Against related measurements, mostly on supported sheets or bulk crystals, r²SCAN+rVV10 missed two of our marks. Taking a top under the free atom's energy plus 0.3 eV as passable, it gave 4 of 5 reported outcomes (3 of them inferred with DFT's help), but not the only one that was blocked, Au at bilayer silica. For K on graphene it gave a binding 46% (0.46 eV) stronger, and a height just over 7% lower, than those on graphite, against marks of 25% and 7%. It met our marks on 6 bond lengths in graphene's holes (1.2% off on average; 4 are EXAFS fits of N-doped carbon powders) and on adatoms' sites and magnetism (5 of 6 right, but not Co's site). The search can miss a lower path or minimum. A second one, with other random starts and twice the effort, moved 5 of 58 random cases' barriers by over 0.1 eV: one down by 0.4 eV (53%), and four up by 8 to 14%. Another learned potential led DFT to a barrier over 0.1 eV lower in 2 of 27 (by 4 to 5%), and to such a deeper minimum in 1 of 28 (by 7% of its binding). Cells about twice as large moved 10 barriers by 0.05 eV on average (1.5% of their mean, but 45% of the smallest), and their binding energies by up to 7%, though the cases that depend most on the k-mesh weren't among them. In 4 cases VASP, on the same structures, differed by up to 0.02 eV in the barrier (at most 8%) and up to 0.13 eV in the binding energy (29% of that one)."], "members": [{"member": "no defect", "note": "The finer k-mesh moved r²SCAN+rVV10's binding energy from 2.07 to 1.62 eV, so it probably depends on the cell's size too. On that mesh the guest leaves a band partly filled, which at this coverage costs an energy that a lone atom wouldn't pay.", "r²SCAN+rVV10": 1.62, "HSE06+rVV10": 1.55, "rev-vdW-DF2": 1.73, "RPBE": 1.05}, {"member": "one S vacancy in the upper face", "note": "The finer k-mesh moved r²SCAN+rVV10's barrier from 2.63 to 2.91 eV, so it probably depends on the cell's size too.", "r²SCAN+rVV10": 3.71, "HSE06+rVV10": 3.91, "rev-vdW-DF2": 3.48, "RPBE": 2.59}, {"member": "two S vacancies, one in each face and as close as they can be", "r²SCAN+rVV10": 4.01, "HSE06+rVV10": 4.21, "rev-vdW-DF2": 3.85, "RPBE": 3.0}], "agreement": {"margin": 0.1, "all methods": {"on_each_member's_sign": {"agree": 3, "disagree": 0}, "on_each_pair's_order": {"agree": 3, "disagree": 0}}, "HSE06+rVV10 against r²SCAN+rVV10": {"on_each_member's_sign": {"agree": 3, "disagree": 0}, "on_each_pair's_order": {"agree": 3, "disagree": 0}, "mean_difference": 0.11, "mean_absolute_difference_as_percent_of_the_mean_size": 5.0, "mean_absolute_difference_in_changes_between_members_as_percent_of_their_mean_size": 11.3}, "rev-vdW-DF2 against r²SCAN+rVV10": {"on_each_member's_sign": {"agree": 3, "disagree": 0}, "on_each_pair's_order": {"agree": 3, "disagree": 0}, "mean_difference": -0.0933, "mean_absolute_difference_as_percent_of_the_mean_size": 5.4, "mean_absolute_difference_in_changes_between_members_as_percent_of_their_mean_size": 14.2}, "RPBE against r²SCAN+rVV10": {"on_each_member's_sign": {"agree": 3, "disagree": 0}, "on_each_pair's_order": {"agree": 3, "disagree": 0}, "mean_difference": -0.9, "mean_absolute_difference_as_percent_of_the_mean_size": 28.9, "mean_absolute_difference_in_changes_between_members_as_percent_of_their_mean_size": 23.0}}}]}